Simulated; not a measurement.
{"formula": "FeRh4AgGa2", "space_group": "P4/mmm", "property": "relaxed structure and formation energy", "method": {"name": "r²SCAN", "program": "dft", "known_error": "On magnetic metals in our tests, it missed measured formation enthalpies by 0.08 eV per atom and volumes by 2% on average. Its competing phases and elements may have used any of our builds. Put on one zero, their energies agreed within 0.13 meV per atom in nine of ten, but about one magnetic run in fifty ended in another state."}, "notes": ["A learned potential took the relaxation's first steps, and DFT finished it. No distortion of lower symmetry was looked for, except any that an order of spins or orbitals brings, so the crystal may be unstable against one.", "The hull is built from a list of measured and predicted phases of these elements, in the same method. Most of those were relaxed by a learned potential and then loosely by DFT, which in a few left the potential's cell as it was.", "In our tests the cohesive energies of 22 transition metals missed by 0.4 eV per atom on average, and a compound carries its elements' errors in proportion.", "The states at the Fermi level are averaged over about 0.1 eV.", "A label such as Ga1 counts that element's sites, in the structure's order.", "Our list of phases has no other structure of this formula, so none was compared.", "r²SCAN puts the magnetic metals Cr, Fe and Co too low in energy beside many of their compounds, so one that has been made can seem unstable, most of all where that element is among its competing phases. In our tests, the formation energies of CoSb, Co₂P, Zr₂Co, HfCo₂, FeGe, FeSi and Cr₃Si lay about 0.1 to 0.2 eV per atom above measured ones, but those of Pt's alloys with Cr or Fe (CrPt₃, FePt, FePt₃ and Fe₃Pt) lay about as far below.", "r²SCAN can give a metal moments that are too large, or that the real one lacks, and can choose the wrong order."], "structure": {"cell": {"a": 4.248, "c": 6.194}, "sites": [["Fe", "1a", 0, 0, 0], ["Rh", "4i", 0, 0.5, 0.2355], ["Ag", "1d", 0.5, 0.5, 0.5], ["Ga", "1b", 0, 0, 0.5], ["Ga", "1c", 0.5, 0.5, 0]], "relaxed_in": "r²SCAN", "before_relaxation": {"source": "a calculated one from the Open Quantum Materials Database", "space_group": "P4/mmm", "cell": {"a": 4.286, "c": 6.266}, "sites": [["Fe", "1a", 0, 0, 0], ["Rh", "4i", 0, 0.5, 0.2347], ["Ag", "1d", 0.5, 0.5, 0.5], ["Ga", "1b", 0, 0, 0.5], ["Ga", "1c", 0.5, 0.5, 0]]}}, "values": {"formation_energy_eV_per_atom": -0.393, "energy_above_hull_meV_per_atom": 65, "cohesive_energy_eV_per_atom": 4.76, "band_gap_eV": 0.0, "states_at_fermi_level_per_eV_per_atom": 0.34, "unenhanced_sommerfeld_coefficient_mJ_per_K2_per_mol_of_atoms": 0.81, "density_g_per_cm3": 10.62, "volume_Å3_per_atom": 13.97, "magnetic_order": "ferromagnetic", "kind_of_order_is_decided_in_this_method": true, "net_moment_μB_per_formula_unit": 4.81, "dimensions_of_bonding": 3, "is_polar": false, "nearest_neighbours_Å": {"Fe–Rh": 2.58, "Rh–Ga": 2.58, "Rh–Ag": 2.68}, "neighbours": {"Fe": "8 Rh at 2.58 Å and 6 Ga (4 at 3.00 and 2 at 3.10 Å)", "Rh": "2 Fe at 2.58 Å, 4 Ga (2 at 2.58 and 2 at 2.68 Å), 2 Ag at 2.68 Å and 5 Rh (1 at 2.92 and 4 at 3.00 Å)", "Ag": "8 Rh at 2.68 Å and 6 Ga (4 at 3.00 and 2 at 3.10 Å)", "Ga1": "8 Rh at 2.68 Å, 4 Ag at 3.00 Å and 2 Fe at 3.10 Å", "Ga2": "8 Rh at 2.58 Å, 4 Fe at 3.00 Å and 2 Ag at 3.10 Å"}, "lowest_mixture_of_other_formulas": [{"formula": "FeRh4Ga3", "space_group": "P4/mmm", "share_of_atoms": 0.5, "formation_energy_eV_per_atom": -0.642, "structure_is_from": "Alexandria"}, {"formula": "Rh2FeGa", "space_group": "Fm-3m", "share_of_atoms": 0.25, "formation_energy_eV_per_atom": -0.548, "structure_is_from": "the Materials Project"}, {"formula": "Ag", "share_of_atoms": 0.125}, {"formula": "Rh", "share_of_atoms": 0.125}], "energy_above_that_mixture_meV_per_atom": 65}, "notes_on_the_results": {"notes": ["The formation energy is relative to ferromagnetic bcc Fe, fcc Rh, fcc Ag and α-Ga."]}, "run_times": {"relaxation_and_ground_state": ["The learned potential PET-OMat, first guess at the structure, which DFT may not use (8 atoms): 11 s on 4 vCPUs (AMD EPYC).", "r²SCAN single point, 11 runs: from 9 s (8 atoms, 96 k-points, spin-polarised) to 30 s (16 atoms, 196 k-points, spin-polarised, light settings) on 4 vCPUs (AMD EPYC), summing to 3.5 min.", "r²SCAN single point, 4 runs (spin-polarised): from 14 s (16 atoms, 256 k-points, light settings) to 25 s (32 atoms, 98 k-points, light settings) on 16 vCPUs (AMD EPYC), summing to 73 s.", "r²SCAN relaxation, 2 runs (spin-polarised): 9 s (8 atoms, 360 k-points, 6 steps) and 19 s (16 atoms, 243 k-points, 4 steps) on 16 vCPUs (AMD EPYC).", "r²SCAN single point with band energies (8 atoms, 768 k-points, bands at 193 k-points, spin-polarised): 15 s on 16 vCPUs (AMD EPYC).", "Together these used 46 vCPU-minutes."]}}